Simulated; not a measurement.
{"formula": "K2Zn2Si8O19", "space_group": "C2", "property": "dielectric response", "method": {"name": "r²SCAN perturbation theory, at 0 K", "program": "dft", "known_error": "In our tests against measurements, in r²SCAN, electronic permittivities of main-group and closed-shell compounds were typically 4% too high (65 crystals), and static ones under 20 were 4% off (85, mostly measured at room temperature)."}, "notes": ["The indices and the reflectance, at normal incidence, hold well below the gap and above the vibrations, and the polarisability is by Clausius and Mossotti's relation. A single permittivity is a mean over directions, and the single index and the reflectance follow from the mean electronic permittivity. The principal indices are listed lowest first, and the birefringence is their spread.", "Tensors have x along a and y in the plane of a and b, and a Born tensor is that of the atom at its site's listed position, with a row for each direction of the field. An element's sites are numbered in the structure's order.", "The listed frequencies are harmonic, at Γ and transverse, with each degenerate set given once. Stability away from Γ wasn't calculated.", "The static permittivity is for a cell that keeps its shape, so it leaves out any part from a piezoelectric strain.", "The remaining notes are on the crystal's structure and ground state.", "The gap in r²SCAN is typically 20 to 30% too narrow, by our tests."], "structure": {"cell": {"a": 13.776, "b": 5.075, "c": 12.457, "beta": 107.15}, "sites": [["K", "4c", 0.123, 0, 0.1475], ["Zn", "4c", 0.1997, 0.037, 0.9115], ["Si", "4c", 0.0029, 0.6689, 0.6667], ["Si", "4c", 0.073, 0.5286, 0.9246], ["Si", "4c", 0.1255, 0.18, 0.4263], ["Si", "4c", 0.2051, 0.9453, 0.6601], ["O", "2a", 0, 0.6294, 0], ["O", "4c", 0.0138, 0.6412, 0.7988], ["O", "4c", 0.0345, 0.3933, 0.3963], ["O", "4c", 0.0822, 0.8937, 0.3789], ["O", "4c", 0.0824, 0.2159, 0.9288], ["O", "4c", 0.1075, 0.7524, 0.6447], ["O", "4c", 0.1771, 0.1647, 0.5601], ["O", "4c", 0.1821, 0.6781, 0.9661], ["O", "4c", 0.2061, 0.2558, 0.3603], ["O", "4c", 0.244, 0.072, 0.7816]], "relaxed_in": "r²SCAN", "starting_structure": "a calculated one from the Materials Project"}, "values": {"static_permittivity": 5.74, "electronic_permittivity": 2.48, "ionic_permittivity": 3.26, "refractive_index": 1.57, "principal_refractive_indices": [1.57, 1.571, 1.58], "birefringence": 0.01, "reflectance_below_the_gap": 0.05, "electronic_polarisability_Å3_per_formula_unit": 32.8, "static_permittivity_tensor": [[5.64, 0, -0.03], [0, 5.98, 0], [-0.03, 0, 5.6]], "electronic_permittivity_tensor": [[2.47, 0, -0.01], [0, 2.47, 0], [-0.01, 0, 2.49]], "born_charges_e": [{"site": "K", "mean": 1.2, "tensor": [[1.19, 0, 0], [-0.02, 1.19, -0.01], [0.01, 0, 1.2]]}, {"site": "Zn", "mean": 1.98, "tensor": [[1.94, 0.08, -0.01], [-0.08, 2.02, 0.06], [-0.1, -0.01, 1.98]]}, {"site": "Si1", "mean": 3.42, "tensor": [[3.32, 0.25, 0.22], [0.12, 3.49, -0.12], [0.02, -0.03, 3.46]]}, {"site": "Si2", "mean": 3.13, "tensor": [[3.26, -0.25, -0.17], [0.2, 3.09, -0.12], [0.01, -0.03, 3.05]]}, {"site": "Si3", "mean": 3.42, "tensor": [[3.32, 0.24, -0.1], [-0.07, 3.53, -0.41], [0.15, -0.07, 3.4]]}, {"site": "Si4", "mean": 3.3, "tensor": [[3.43, -0.07, -0.17], [-0.02, 2.86, -0.01], [-0.15, -0.07, 3.61]]}, {"site": "O1", "mean": -1.82, "tensor": [[-2.52, 0, 0.92], [0, -1.33, 0], [0.83, 0, -1.61]]}, {"site": "O2", "mean": -1.79, "tensor": [[-1.21, 0.04, -0.12], [0.01, -1.28, 0.44], [-0.05, 0.4, -2.87]]}, {"site": "O3", "mean": -1.71, "tensor": [[-1.51, 0.62, -0.26], [0.66, -2.29, 0.55], [-0.26, 0.55, -1.35]]}, {"site": "O4", "mean": -1.76, "tensor": [[-1.51, -0.7, -0.31], [-0.64, -2.36, -0.51], [-0.33, -0.58, -1.42]]}, {"site": "O5", "mean": -1.64, "tensor": [[-1.6, 0.4, 0.04], [0.27, -2.17, -0.02], [0, 0.02, -1.16]]}, {"site": "O6", "mean": -1.72, "tensor": [[-2.55, -0.78, 0.03], [-0.7, -1.4, 0], [0.12, 0.04, -1.23]]}, {"site": "O7", "mean": -1.73, "tensor": [[-1.11, -0.01, -0.06], [0.03, -1.43, 0.69], [-0.13, 0.6, -2.64]]}, {"site": "O8", "mean": -1.76, "tensor": [[-1.91, -0.33, -0.39], [-0.37, -1.91, 0.17], [-0.4, 0.12, -1.47]]}, {"site": "O9", "mean": -1.78, "tensor": [[-2.46, -0.75, 0.56], [-0.65, -1.44, 0.25], [0.46, 0.2, -1.43]]}, {"site": "O10", "mean": -1.64, "tensor": [[-1.34, -0.04, 0.26], [-0.05, -1.25, -0.3], [0.23, -0.31, -2.34]]}], "infrared_active_frequencies_cm-1": [52, 67, 70, 71, 85, 95, 104, 107, 113, 119, 122, 123, 128, 138, 139, 144, 146, 158, 162, 171, 175, 190, 195, 203, 204, 223, 231, 249, 255, 262, 275, 279, 303, 305, 315, 318, 338, 353, 365, 371, 377, 399, 402, 407, 415, 420, 422, 431, 437, 443, 468, 476, 478, 500, 510, 512, 523, 529, 552, 562, 635, 645, 664, 671, 703, 730, 756, 778, 780, 792, 806, 894, 939, 999, 1005, 1006, 1040, 1046, 1063, 1068, 1069, 1084, 1085, 1105, 1141, 1141, 1167, 1181, 1188, 1193], "permittivity_that_each_adds": [0.06, 0.27, 0.02, 0.02, 0.02, 0.12, 0.03, 0.09, 0.0, 0.09, 0.01, 0.15, 0.12, 0.0, 0.08, 0.0, 0.1, 0.0, 0.01, 0.03, 0.0, 0.0, 0.01, 0.12, 0.06, 0.03, 0.04, 0.0, 0.01, 0.09, 0.01, 0.0, 0.01, 0.03, 0.0, 0.0, 0.02, 0.01, 0.0, 0.01, 0.03, 0.01, 0.09, 0.0, 0.02, 0.23, 0.09, 0.03, 0.02, 0.15, 0.0, 0.02, 0.0, 0.05, 0.03, 0.06, 0.0, 0.05, 0.03, 0.0, 0.01, 0.0, 0.01, 0.0, 0.0, 0.0, 0.0, 0.02, 0.01, 0.0, 0.0, 0.06, 0.0, 0.03, 0.06, 0.05, 0.04, 0.02, 0.03, 0.0, 0.13, 0.0, 0.07, 0.05, 0.0, 0.0, 0.0, 0.0, 0.0, 0.02], "other_optical_frequencies_cm-1": [], "highest_polar_longitudinal_frequency_cm-1": 1232}, "ground_state": {"method": "r²SCAN", "program": "dft", "energy_above_hull_meV_per_atom": 0, "magnetic_order": "none"}, "notes_on_the_results": {"notes": ["Of the 3.26 that the ions add to the mean permittivity, 0.27 comes from the vibration at 67 cm⁻¹ (kinetic energy 57% O, 20% Si and 15% Zn). The polar vibrations' mean frequency, weighted by what each adds and taken over inverse squares, is 149 cm⁻¹. That leaves out those under 67 cm⁻¹, which together add only 0.06.", "The lowest optical vibration's kinetic energy is 77% O and 20% Si, and the highest one's 79% O and 21% Si."]}, "run_times": {"this_property": ["r²SCAN DFPT Γ-point phonons, permittivity and Born charges with their ground state (31 atoms, 30 k-points, further k-points of its own for the field's response): 5.5 min on 16 vCPUs (Intel Xeon)."]}}